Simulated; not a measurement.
{"material": "amorphous Zn₄₆In₂₆Si₁₅Mg₁₃ oxide", "nominal_atomic_percent": {"In": 11.4, "Mg": 5.7, "O": 56.14, "Si": 6.58, "Zn": 20.18}, "how_its_cells_were_made": "The learned potential PET-MAD-S 1.6 cooled 6 melts of about 102 atoms (starting temperature 3000 to 3300 K) at 65 to 72 K/ps, with its pressure corrected to DFT's, to 45% of their starting temperature, and then to 300 K in a few ps. VASP, in r²SCAN+rVV10 without spin, then relaxed each glass's atoms and volume at 0 K. Springs kept the hot anions from pairing. So fast a quench leaves more disorder than a real glass has, and the composition may really crystallise or unmix.", "cell": "Number 6 of 6. One cell's values scatter about the glass's.", "atoms_in_the_cell": {"In": 12, "Mg": 6, "O": 59, "Si": 7, "Zn": 21}, "structure": {"method": "A learned potential's quench, last relaxed in r²SCAN+rVV10 by our DFT code.", "cubic_cell_side_angstrom": 10.874, "positions_angstrom": {"In": [[9.11, 2.66, 1.87], [6.57, 2.76, 4.09], [6.1, 3.95, 6.98], [4.02, 9.38, 8.28], [9.17, 0.32, 10.55], [10.21, 8.2, 8.47], [1.16, 9.43, 0.47], [0.99, 2.1, 4.72], [4.41, 5.54, 4.05], [4.41, 1.2, 6.77], [5.55, 6.15, 0.2], [8.33, 4.85, 9.23]], "Mg": [[1.31, 4.57, 2.33], [8.78, 1.07, 5.05], [6.43, 9.61, 10.63], [2.53, 6.91, 10.17], [6.51, 0.27, 2.24], [10.05, 6.99, 3.23]], "O": [[7.21, 3.05, 8.59], [2.08, 0.55, 0.38], [8.14, 4.07, 3.22], [6.3, 9.68, 3.68], [2.48, 8.12, 1.44], [4.33, 3.2, 7.69], [6.38, 1.9, 6.1], [9.79, 8.79, 4.19], [1.48, 9.53, 4.05], [10.63, 3.48, 3.38], [1.96, 7.53, 5.81], [8.38, 8.57, 7.63], [3.47, 5.41, 6.02], [7.09, 4.8, 0.02], [7.97, 1.97, 0.33], [9.57, 5.69, 4.71], [7.08, 7.38, 5.49], [6.28, 10.07, 6.72], [9.07, 0.54, 6.9], [2.87, 8.85, 9.91], [1.81, 1.6, 2.81], [0.83, 6.01, 10.45], [4.34, 7.67, 7.03], [3.06, 2.12, 5.36], [7.87, 10.12, 0.96], [1.5, 3.19, 0.68], [0.38, 9.87, 7.38], [3.18, 4.17, 2.97], [10.39, 7.41, 1.33], [10.68, 9.93, 2.03], [6.06, 8.6, 8.88], [9.22, 6.65, 9.94], [4.32, 0.48, 8.74], [10.41, 6.53, 7.22], [4.32, 7.64, 3.87], [9.05, 3.11, 5.5], [7.96, 7.32, 2.59], [3.84, 5.52, 10.33], [4.6, 2.81, 10.78], [7.49, 10.72, 9.08], [0.9, 4.07, 5.78], [1.85, 3.67, 8.58], [0.58, 1.6, 6.75], [1.05, 6.26, 3.43], [10.49, 0.5, 4.34], [10.33, 9.38, 10.16], [10.1, 3.96, 8.75], [9.72, 4.89, 1.09], [10.57, 1.46, 1.01], [5.6, 5.34, 2.2], [3.59, 10.14, 6.25], [7.23, 5.63, 7.61], [5.26, 2.02, 2.68], [2.29, 6.54, 8.2], [5.09, 10.66, 0.77], [5.9, 4.46, 5.0], [10.5, 1.09, 9.07], [7.94, 1.38, 3.3], [5.68, 8.06, 0.8]], "Si": [[7.14, 9.53, 7.98], [10.84, 9.94, 3.64], [3.0, 6.76, 6.79], [10.58, 0.49, 7.54], [1.3, 1.68, 1.26], [10.25, 6.2, 0.27], [9.4, 4.14, 4.29]], "Zn": [[3.57, 2.19, 3.5], [4.52, 3.72, 1.59], [6.18, 7.19, 7.19], [5.98, 7.92, 2.74], [2.31, 7.79, 3.38], [8.64, 6.6, 6.32], [10.42, 3.34, 7.0], [6.47, 2.82, 10.42], [3.96, 0.95, 10.58], [1.74, 9.51, 5.98], [7.68, 5.5, 1.93], [3.98, 9.12, 0.89], [0.57, 2.79, 9.73], [7.86, 8.7, 4.38], [7.53, 1.38, 7.74], [2.64, 3.69, 6.71], [0.73, 5.36, 8.51], [5.06, 9.19, 5.19], [8.98, 8.71, 1.44], [3.55, 3.83, 9.45], [0.71, 5.99, 5.39]]}}, "density": {"method": "The volume that VASP's r²SCAN+rVV10 gave after the learned potential's quench.", "known_error": "It was 4% from the measured density (root mean square) in 45 oxide glasses and dense films.", "g_per_cm3": 5.21}, "thermal_conductivity": {"method": "Calculated by the harmonic theory of Allen and Feldman, in r²SCAN+rVV10 without spin, by our plane-wave PAW DFT code. That relaxed the cell's atoms again at its volume, to 0.003 eV/Å, and found its force constants by perturbation theory, at 500 eV and Γ. They were interpolated to 4×4×4 wavevectors, with the long-ranged forces of the Born charges. A mode's diffusivity sums its couplings to the others by the heat flux, and we gave that sum's delta function a Gaussian's standard deviation of 1 meV, which is four spacings of the lower half of the modes. The modes have Bose–Einstein statistics, and the structure is frozen at every temperature. Anharmonicity, the long free paths of sound waves, any electrons' heat and a film's interfaces are left out.", "known_error": "It usually reads low, and it failed its check on films. For about 55 bulk oxide glasses at room temperature, it gave a median 0.8 of the measured value, and 0.65 to 1.1 for eight in ten. About a quarter of those were measured as diffusivities, which we multiplied by our own heat capacities. For 19 oxide and nitride films the median was 0.8 too, but that range was 0.5 to 1.6, and it predicted the changes between one laboratory's films no better than assuming none. In–Zn and In–Ga–Zn oxides read 0.45 to 0.75, and no oxide of Hf or Zr could be checked. Other temperatures are nearly unchecked, and the cold values can be much lower still, as Si₃N₄'s was at 100 K.", "at_300_k_w_per_m_k": 0.761, "along_x_y_and_z_at_300_k_w_per_m_k": [0.758, 0.742, 0.782], "by_temperature_w_per_m_k": {"100 K": 0.435, "150 K": 0.569, "200 K": 0.659, "250 K": 0.719, "300 K": 0.761, "400 K": 0.811, "500 K": 0.839, "600 K": 0.856}}, "dielectric_response": {"method": "Perturbation theory in r²SCAN+rVV10 by our DFT code, on a shifted 2×2×2 mesh, with the ions' part from the harmonic modes at Γ. One soft mode can dominate that part in a cell.", "known_error": "These weren't themselves checked against measurements. In 356 oxide cells both constants were a median 2% above those of a method in VASP, whose static constant erred by about 25% against measured oxides. That one was 1.6 to 1.8 times too high for five of nine films with much La or Zr, and only 0.4 to 0.6 of the four highest measured constants, those of Nb₂O₅, SrTa₂O₆, LaLuO₃ and a bismuth borate.", "electronic_dielectric_constant": 3.73, "static_dielectric_constant": 15.6, "mean_born_charges_e": {"In": 3.13, "Mg": 2.11, "O": -1.97, "Si": 3.15, "Zn": 2.1}}, "run_times": ["r²SCAN+rVV10 relaxation, perturbation theory with a field and Allen–Feldman sums in our DFT code (105 atoms): 618 s on 16 vCPUs (AMD EPYC)."]}